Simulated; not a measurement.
{"formula": "BiPaSe4", "space_group": "P2/m", "property": "effective masses", "method": {"name": "r²SCAN+rVV10 without spin–orbit coupling or phonons, as the bare bands' conductivity masses, averaged over each edge's carriers at 300 K", "program": "The DFT code and BoltzTraP2 26.3.1"}, "notes": ["The layers lie in the bc plane.", "A carrier's mass is the harmonic mean over directions.", "The distance to the next band is the least at one k-point, among the states within 0.1 eV of the edge.", "Values are capped at 50 mₑ. A heavier mass is only rough, and the interpolation's noise can make it far too light.", "In reality an actinide's 5f bands are much changed by spin–orbit coupling and by correlation, which are left out, so the figures for any edge that is made of them are only a rough guide.", "Coordinates of k are in the reciprocal axes of the conventional cell.", "The remaining notes are on the crystal's structure and ground state.", "Few compounds of Pa have been made, so a missing competing phase is likelier than usual.", "Without spin–orbit coupling, the gap in r²SCAN+rVV10 of a compound of Pb, Bi or Po can be far wider than the real one, as it is in PbTe and Bi₂Te₃.", "With spin–orbit coupling a gap in r²SCAN+rVV10 is usually too narrow, so it needn't be nearer the real one than the gap without."], "caution": "Some of these results are doubtful; see the notes after them.", "structure": {"cell": {"a": 6.153, "b": 4.171, "c": 7.151, "beta": 89.79}, "sites": [["Bi", "1a", 0, 0, 0], ["Pa", "1f", 0, 0.5, 0.5], ["Se", "2m", 0.2503, 0, 0.6502], ["Se", "2n", 0.2558, 0.5, 0.1852]], "relaxed_in": "r²SCAN+rVV10", "starting_structure": "a calculated one from the Alexandria database"}, "values": {"electron_mass_mₑ": 3.2, "electron_masses_by_direction_mₑ": {"along c": 2.1, "along b": 2.2, "along a": "over 50"}, "electron_mass_within_layers_mₑ": 2.1, "electron_density_of_states_mass_mₑ": 6.7, "effective_density_of_conduction_states_at_300_K_per_cm3": 4.4e+20, "conduction_bottom_at": "zone-boundary point k = (0, 0.5, 0.5)", "distance_to_the_next_conduction_band_eV": 0.04, "hole_mass_mₑ": 0.69, "hole_masses_by_direction_mₑ": {"at 4° from the normal to the ab plane": 0.29, "along b": 2.0, "at 4° from a": 2.5}, "hole_mass_within_layers_mₑ": 0.51, "hole_density_of_states_mass_mₑ": 1.5, "effective_density_of_valence_states_at_300_K_per_cm3": 4.4e+19, "valence_top_at": "zone-boundary point k = (0.5, 0.5, 0)", "distance_to_the_next_valence_band_eV": 0.36}, "ground_state": {"method": "r²SCAN+rVV10", "program": "dft", "energy_above_hull_meV_per_atom": 9, "magnetic_order": "none"}, "notes_on_the_results": {"notes": ["Electrons, whose edge lies at the zone-boundary point k = (0, 0.5, 0.5): 2.06 mₑ along c, 2.24 along b and 88 along a, with a harmonic mean of 3.18. Within the layers the mass runs from 2.06 mₑ along c to 2.24 along b, with a harmonic mean of 2.15. Their density-of-states mass, with all bands and valleys, is 6.70 mₑ. At the edge's own wavevector, the next band lies 0.15 eV higher. Among the states within 0.1 eV of the edge, that vertical distance falls to about 0.04 eV."], "on_the_method": {"known_error": "We have no test on bands as narrow as its electrons', whose masses depend strongly on the functional, and whose real carriers often hop as small polarons."}}, "run_times": {"this_property": ["r²SCAN+rVV10 single point with band energies (6 atoms, 48 k-points, bands at 84 k-points): 8 s on 4 vCPUs (AMD EPYC).", "r²SCAN+rVV10 single point with band energies, 4 runs (6 atoms, 48 k-points): from 6 s (bands at 265 k-points) to 13 s (bands at 320 k-points) on 16 vCPUs (AMD EPYC), summing to 35 s.", "BoltzTraP2, band interpolation and Boltzmann transport (6 atoms, 6 bands, 606 irreducible k-points): 8 s on 4 vCPUs (AMD EPYC).", "Together these used 10 vCPU-minutes."]}}